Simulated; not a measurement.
{"formula": "Rb2Se2O7", "space_group": "C2/c", "property": "relaxed structure and formation energy", "method": {"name": "r²SCAN", "program": "dft", "known_error": "On oxides and halides in our tests, it missed measured formation enthalpies by 0.07 eV per atom and volumes by 1% on average. Its competing phases and elements may have used any of our builds. Put on one zero, their energies agreed within 0.13 meV per atom in nine of ten, but about one magnetic run in fifty ended in another state."}, "notes": ["A learned potential took the relaxation's first steps, and DFT finished it. No distortion of lower symmetry was looked for, except any that an order of spins or orbitals brings, so the crystal may be unstable against one.", "The hull is built from a list of measured and predicted phases of these elements, in the same method. Most of those were relaxed by a learned potential and then loosely by DFT, which in a few left the potential's cell as it was.", "A label such as O1 counts that element's sites, in the structure's order.", "The formation energy is relative to bcc Rb, trigonal Se and O₂ molecules.", "The gap in r²SCAN is typically 20 to 30% too narrow, by our tests."], "caution": "Some of these results are doubtful; see the notes after them.", "structure": {"cell": {"a": 13.161, "b": 7.807, "c": 7.807, "beta": 94.01}, "sites": [["Rb", "8f", 0.1453, 0.1457, 0.3601], ["Se", "8f", 0.1046, 0.3232, 0.8645], ["O", "4e", 0, 0.5656, 0.25], ["O", "8f", 0.0561, 0.2066, 0.0101], ["O", "8f", 0.1574, 0.2062, 0.7239], ["O", "8f", 0.1729, 0.4837, 0.9343]], "relaxed_in": "r²SCAN", "before_relaxation": {"source": "a calculated one from the Materials Project", "space_group": "C2/c", "cell": {"a": 13.147, "b": 7.805, "c": 7.794, "beta": 93.57}, "sites": [["Rb", "8f", 0.146, 0.1465, 0.3587], ["Se", "8f", 0.1045, 0.3224, 0.8639], ["O", "4e", 0, 0.5656, 0.25], ["O", "8f", 0.0554, 0.2072, 0.0122], ["O", "8f", 0.1566, 0.2029, 0.7221], ["O", "8f", 0.1743, 0.4831, 0.9315]]}}, "values": {"formation_energy_eV_per_atom": -1.21, "energy_above_hull_meV_per_atom": 0, "cohesive_energy_eV_per_atom": 3.61, "band_gap_eV": 4.07, "gap_is_direct": false, "least_direct_gap_eV": 4.12, "density_g_per_cm3": 3.66, "volume_Å3_per_atom": 18.19, "magnetic_order": "none", "dimensions_of_bonding": 3, "is_polar": false, "nearest_neighbours_Å": {"Se–O": 1.61, "Rb–O": 2.87}, "neighbours": {"Rb": "8 O at 2.87 to 3.24 Å [1 more O at 3.58 Å]", "Se": "4 O (1 at 1.61, 2 at 1.62 and 1 at 1.81 Å)", "O1": "2 Se at 1.81 Å (123° apart)", "O2": "1 Se at 1.62 Å and 3 Rb (2 at 2.94 and 1 at 3.24 Å)", "O3": "1 Se at 1.62 Å and 3 Rb (1 at 2.87, 1 at 2.95 and 1 at 2.96 Å)", "O4": "1 Se at 1.61 Å and 2 Rb at 2.97 and 3.06 Å"}, "shortest_distances_of_other_pairs_Å": {"Rb–Rb": 3.77}, "lowest_mixture_of_other_formulas": [{"formula": "Rb2SeO4", "space_group": "Pnma", "share_of_atoms": 0.636, "formation_energy_eV_per_atom": -1.547, "structure_is_from": "the Materials Project"}, {"formula": "SeO2", "space_group": "P4_2/mbc", "share_of_atoms": 0.273, "formation_energy_eV_per_atom": -0.705, "structure_is_from": "the Materials Project"}, {"formula": "O2", "space_group": "C2/m", "share_of_atoms": 0.091, "formation_energy_eV_per_atom": -0.028, "structure_is_from": "the Materials Project"}], "energy_above_that_mixture_meV_per_atom": -30}, "notes_on_the_results": {"notes": ["Through its 4 O, Se shares a corner with 1 Se (Se–O–Se 123°). That count leaves out Rb.", "Learned potentials relaxed some other structures of this formula and put them higher, and DFT didn't calculate them, so one may still be lower. The nearest is in space group P-1, and is estimated to lie about 15 meV per atom higher.", "The relaxed crystal is itself among the listed phases, one from the Materials Project, and the Materials Project or the COD lists a sample in its space group.", "No moments survive from a start with parallel spins.", "The band gap is indirect, from a point near k = (0.4, 0.42, 0.16) to Γ. The least direct gap lies at Γ. Here k is in the reciprocal axes of the conventional cell."]}, "run_times": {"relaxation_and_ground_state": ["The learned potential PET-MAD, first guess at the structure, which DFT may not use (22 atoms): 23 s on 4 vCPUs (Intel Xeon).", "r²SCAN single point (22 atoms, 24 k-points, spin-polarised): 25 s on 4 vCPUs (AMD EPYC).", "r²SCAN single point (22 atoms, 5×5×5 k-mesh): 17 s on 16 vCPUs (AMD EPYC).", "r²SCAN relaxation (22 atoms, 24 k-points, 8 steps): 12 s on 16 vCPUs (AMD EPYC).", "r²SCAN single point with band energies, 2 runs (22 atoms, 24 k-points): 8 s (bands at 20 k-points) and 10 s (bands at 48 k-points) on 16 vCPUs (AMD EPYC).", "Together these used 16 vCPU-minutes."]}}